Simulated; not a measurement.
{"formula": "Y5Nb2O12", "space_group": "C2/m", "property": "surface energy and band edges", "of": {"face": "(0 0 1)", "terminations": ["2 O, with Y at 0.12 Å beneath it as cut", "Y, with 2 O at 0.45 Å beneath it as cut"]}, "method": {"name": "r²SCAN on a slab", "program": "dft"}, "notes": ["The cut breaks 16.6 Y–O (2.25 to 2.41 Å) bonds per nm², for the two new faces together.", "The slab's two sides differ, so its energy and stress are their means, and any pair of numbers is in the order of the terminations.", "The slab is bare and stoichiometric. A learned potential (PET-OMat) chose its cut.", "The remaining notes are on the crystal's structure and ground state.", "r²SCAN can choose the wrong magnetic order, or give one to a crystal that really has none."], "caution": "Some of these results are doubtful; see the notes after them.", "structure": {"cell": {"a": 12.322, "b": 5.88, "c": 7.391, "beta": 107.58}, "sites": [["Y", "2a", 0, 0, 0], ["Y", "4i", 0.3021, 0, 0.1372], ["Y", "4i", 0.3095, 0, 0.6753], ["Nb", "4h", 0, 0.2369, 0.5], ["O", "4i", 0.0007, 0, 0.3043], ["O", "4i", 0.4993, 0, 0.6903], ["O", "8j", 0.1541, 0.2509, 0.074], ["O", "8j", 0.1652, 0.2652, 0.5846]], "relaxed_in": "r²SCAN", "starting_structure": "a calculated one from the Alexandria database", "slab": {"atoms": 114, "thickness_A": 21.1, "surface_cell": {"a": 6.83, "b": 10.76, "gamma": 99.4}}}, "values": {"mean_surface_energy_J_per_m2": null, "ionisation_energy_eV": null, "electron_affinity_eV": null}, "ground_state": {"method": "r²SCAN", "program": "dft", "energy_above_hull_meV_per_atom": 17, "magnetic_order": "antiferromagnetic"}, "notes_on_the_results": {"notes": ["As cut, the slab has an electric field inside, from a polar cut or from charge that passes between its sides, and it wasn't relaxed. Another termination of this face needn't have one. Such a field tilts a slab's levels, and makes its energy depend on its thickness. So its figures are unreliable, and none is given as a value.", "The remaining notes are on the crystal's structure and ground state.", "Where a spin is spread over several atoms, as here, the gap in r²SCAN was typically about half of HSE06's in our tests."], "on_the_method": {"known_error": "None applies, since it gives no value."}}, "run_times": {"this_property": ["The learned potential PET-OMat, first guess at the structure, which DFT may not use (38 atoms): 12 s on 4 vCPUs (AMD EPYC).", "The learned potential PET-OMat, screening and relaxations of candidate slabs, 5 runs: from 78 s (at most 96 atoms, 1 face) to 7.2 min (at most 200 atoms, 7 faces) on 16 vCPUs, summing to 17 min.", "r²SCAN relaxation in a fixed cell, 7 runs (spin-polarised, cell with vacuum): from 2.5 min (76 atoms, 6 k-points, 7 steps) to 13 min (228 atoms, 4 k-points, 10 steps) on 16 vCPUs, summing to 48 min.", "r²SCAN relaxation in a fixed cell, 2 runs (76 atoms, spin-polarised, cell with vacuum): 6 s (12 k-points, 7 steps) and 7 s (30 k-points, 2 steps) on one H100 GPU.", "r²SCAN single point, 16 runs: from 19 s (76 atoms, 4 k-points, cell with vacuum) to 10 min (76 atoms, 56 k-points, spin-polarised, cell with vacuum) on 16 vCPUs, summing to 53 min.", "r²SCAN single point (38 atoms, 99 k-points): 42 s on 4 vCPUs (AMD EPYC 9R45).", "r²SCAN single point (114 atoms, 48 k-points, spin-polarised, cell with vacuum): 20 min on 32 vCPUs (AMD EPYC).", "r²SCAN single point with band energies, 4 runs (spin-polarised): from 14 s (38 atoms, 18 k-points, bands at 1 k-point) to 14 min (228 atoms, 9 k-points, bands at 14 k-points, cell with vacuum) on 16 vCPUs (AMD EPYC), summing to 22 min.", "HSE06 single point with band energies (38 atoms, 18 k-points, bands at 7 k-points, spin-polarised): 70 s on 32 vCPUs (AMD EPYC).", "HSE06 single point, 2 runs (76 atoms, cell with vacuum): 32 min (4 k-points) and 1.7 h (9 k-points, spin-polarised) on 32 vCPUs (AMD EPYC).", "Together these used 119 vCPU-hours and 13 s of an H100.", "These runs were for 4 cuts of its faces together."]}}